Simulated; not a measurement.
{"material": "amorphous SiO₂/largely crystalline HfO₂ with an oxide layer of 75% Sc and 25% Nb", "family": "dipole layers between amorphous silica and largely crystalline hafnia", "design": {"dopant": "Sc", "codopant": "Nb", "share": 25}, "added_cations_1e14_per_cm2": {"Nb": 1.81, "Sc": 5.44}, "method": "Learned potentials made this structure. NEP89 quenched the two films, and PET-MAD relaxed them, and then, with every mass set to 25 u, melted the middle of the stack at 5000 K, held it at 3200 K for 4.5 ps, cooled it to 1400 K in 9 ps and then to 100 K, and relaxed it. r²SCAN at 500 eV (PAW, Γ point, dipole correction) then relaxed it for up to 12 steps, towards 0.12 eV/Å. Atoms tagged 0 stayed where the potentials put them, and those tagged 2 moved as one body. The undoped stacks' and crystalline oxides' values were calculated beforehand in the DFT code, with the same PAW files. A threshold shift is the vacuum step of a blank, which is the same stack with a layer of HfO₂, less this stack's.", "check_against_measurements": "This method missed its check: for six elements, differences between mean shifts were 0.32 V off, where 0.25 was allowed and predicting no change gives 0.44. That supports a large change's direction, and not its size. The other quantities are unchecked. No measured shift was compared for Nb. Measured with Sc alone, in other stacks: −0.05 V for a whole film of its oxide, with fixed charge taken out (Adachi et al., ECS Transactions 11(4), 157, 2007).", "limits": "There is no silicon channel, gate metal or fixed charge, and the layer was put at the interface by hand. The potentials have no explicit long-range electrostatics. PET-MAD's energies favour large dipoles more than r²SCAN's do, so it probably exaggerates differences between layers. The slab's free faces can set its gap. The melt's height is fixed by an assumed volume for each oxide, which the added thickness mostly repeats.", "note": "This is one small glass. Its step scatters from glass to glass by 0.6 to 1.2 V, depending on the layer, so only the mean of many is a prediction. A state's shares are as the DFT code divides it among the atoms, and another division would give other shares.", "zero_of_the_shifts": "The blank only adds HfO₂ to HfO₂, which should shift nothing, yet its vacuum step lies 0.26 ± 0.05 V from that of the stack with no layer, for an unknown cause. So the zero of these shifts is unsure by about that much, and those from the blank were mostly more negative than the measured ones. This layer's mean shift is negative from the blank and positive from the stack with no layer, so the calculation doesn't show which way it moves a threshold.", "threshold_shift_of_all_cells_V": {"mean": -0.209, "standard_error": 0.058, "cells": 128, "mean_from_the_stack_with_no_layer": 0.055}, "r2SCAN": {"vacuum_step_hafnia_less_silica_eV": -1.605, "slab_gap_eV": 3.918, "highest_filled_state_shares": {"Si": 0.0, "O": 0.95, "Hf": 0.03, "Sc": 0.02, "Nb": 0.0}, "lowest_empty_state_shares": {"Si": 0.01, "O": 0.34, "Hf": 0.12, "Sc": 0.22, "Nb": 0.31}, "threshold_shift_V": 0.984, "largest_force_left_eV_per_angstrom": 0.062, "dopants": {"Nb": {"effective_coordination_number": 4.8, "oxygen_bond_angstrom": 1.927, "share_of_its_oxygens_on_Si": 0.2, "share_of_its_oxygens_on_Hf": 0.6}, "Sc": {"effective_coordination_number": 4.79, "oxygen_bond_angstrom": 2.078, "share_of_its_oxygens_on_Si": 0.42, "share_of_its_oxygens_on_Hf": 0.62}}, "Si_O_Si_bridges": 41, "oxygens_on_one_Si": 14, "O_O_bonds": 0}, "structure_from_the_learned_potentials": {"cell_angstrom": [10.5, 10.5, 29.0], "elements": "Si O O Si Si O O O O Si O O O Si O Si O Si O O O O Si O Si Si Si Si O O Si O O O Si Si Si Si O O O O Si O O O Si O O O O O O O O Si O O O O O O O O O Si O Si O Si O Si O O O Hf O O Hf O Hf Hf Hf O O Hf Hf O Hf O O O Hf O Hf O O O O O Hf Hf O O Hf O Hf O O O O O O Hf Hf O O Hf O O O O O Hf O Hf O O O Hf O Hf O O O Hf Hf O O Hf O O O O O O O O Sc Sc O Sc O Sc O Sc O Sc O O Nb O O O Nb O", "tags": "0111101011101010110111000111001100110100100001010011111111011110001000012122112121212112222112111121222122111121111221221211222222122112121121211111111111111111111111", "positions_angstrom": [[6.169, 8.598, 8.425], [0.581, 9.676, 11.937], [9.674, 3.176, 9.678], [9.742, 9.893, 10.992], [9.361, 5.965, 13.035], [3.147, 6.063, 6.665], [0.721, 5.164, 10.536], [7.966, 6.501, 5.922], [5.403, 8.074, 9.742], [8.535, 9.896, 13.697], [10.429, 5.514, 14.185], [3.481, 0.656, 8.085], [2.099, 1.585, 14.801], [1.668, 5.991, 7.356], [6.048, 9.019, 12.038], [1.436, 3.488, 6.056], [9.963, 7.287, 12.349], [5.69, 2.707, 13.491], [7.749, 8.847, 8.616], [3.202, 2.394, 11.99], [4.888, 1.231, 10.09], [1.825, 7.56, 11.136], [9.06, 3.06, 6.402], [9.16, 4.525, 7.046], [2.323, 1.757, 8.273], [10.259, 3.957, 10.986], [4.746, 4.977, 11.596], [1.978, 6.16, 10.389], [2.502, 4.258, 5.043], [5.231, 5.897, 5.265], [8.682, 7.781, 9.378], [5.112, 4.153, 12.982], [0.892, 1.212, 8.794], [1.892, 6.64, 8.835], [6.209, 7.698, 11.097], [0.656, 8.997, 16.663], [6.396, 6.218, 6.409], [0.909, 8.109, 12.327], [6.425, 4.864, 7.346], [9.197, 1.808, 7.435], [3.245, 5.436, 11.126], [5.918, 7.503, 7.265], [6.14, 3.351, 6.77], [2.119, 2.193, 6.72], [5.834, 2.175, 7.839], [2.888, 2.812, 9.376], [3.899, 4.96, 5.693], [1.666, 7.759, 13.694], [10.445, 3.09, 5.462], [4.702, 3.563, 6.02], [7.425, 0.651, 18.084], [5.443, 0.049, 16.394], [9.16, 4.71, 11.98], [0.603, 2.886, 11.846], [5.601, 6.34, 11.724], [3.995, 2.522, 10.559], [5.04, 3.79, 10.524], [9.327, 0.65, 10.041], [7.493, 2.953, 5.887], [0.071, 3.056, 14.353], [7.723, 7.253, 10.612], [9.899, 8.621, 9.982], [8.674, 8.564, 14.605], [9.209, 6.753, 8.253], [0.376, 6.528, 6.435], [5.028, 0.92, 8.504], [8.54, 9.751, 12.075], [9.854, 1.72, 8.918], [5.696, 10.062, 8.004], [9.309, 6.097, 6.805], [1.32, 4.409, 7.416], [5.753, 10.316, 13.0], [7.364, 10.12, 22.139], [4.23, 8.57, 18.102], [2.11, 2.385, 23.905], [5.614, 3.756, 22.429], [0.683, 5.983, 18.758], [3.794, 5.862, 18.529], [3.866, 6.34, 23.532], [8.004, 8.3, 17.872], [2.114, 3.755, 22.432], [5.586, 10.151, 18.404], [9.113, 9.006, 22.432], [5.443, 3.568, 20.211], [5.617, 5.194, 23.956], [7.468, 2.127, 19.81], [0.274, 7.532, 19.917], [7.362, 7.594, 21.948], [0.366, 6.341, 23.532], [0.361, 7.593, 21.948], [9.114, 7.636, 23.905], [6.343, 6.238, 18.582], [5.563, 4.373, 18.321], [5.616, 10.445, 23.955], [0.423, 2.236, 19.914], [5.793, 1.406, 12.486], [9.205, 3.494, 20.345], [4.978, 5.127, 16.404], [2.111, 7.635, 23.907], [8.047, 5.978, 14.035], [2.113, 9.005, 22.433], [7.366, 6.341, 23.531], [3.859, 7.593, 21.949], [1.908, 0.926, 19.79], [0.364, 1.092, 23.53], [0.364, 10.119, 22.142], [8.059, 7.143, 15.786], [3.844, 0.58, 18.416], [1.982, 8.568, 20.329], [2.111, 4.747, 16.454], [0.36, 2.343, 21.946], [7.019, 10.431, 14.08], [9.292, 1.012, 19.72], [9.293, 4.737, 18.536], [7.342, 7.473, 19.731], [9.114, 10.444, 23.955], [3.857, 2.343, 21.946], [1.61, 6.24, 15.01], [0.366, 4.87, 22.142], [2.115, 10.444, 23.956], [0.35, 7.538, 16.101], [5.611, 2.386, 23.901], [2.134, 3.543, 20.278], [2.182, 4.701, 18.434], [2.117, 5.193, 23.957], [3.864, 1.092, 23.53], [9.111, 2.386, 23.901], [3.864, 4.869, 22.142], [5.612, 7.636, 23.903], [9.114, 3.757, 22.43], [6.047, 8.944, 20.075], [7.365, 1.092, 23.528], [3.863, 10.119, 22.142], [7.526, 3.698, 18.569], [0.345, 3.392, 18.256], [5.613, 9.007, 22.431], [3.812, 2.051, 19.826], [7.36, 2.345, 21.945], [8.783, 2.338, 16.178], [9.018, 9.95, 18.42], [9.115, 5.195, 23.955], [9.123, 8.812, 20.216], [7.365, 4.872, 22.14], [6.155, 7.487, 16.022], [4.356, 10.013, 13.722], [8.773, 5.368, 16.652], [7.102, 2.957, 14.27], [5.735, 2.832, 17.004], [6.807, 1.606, 15.981], [2.495, 9.657, 18.751], [9.657, 0.455, 14.066], [10.45, 1.428, 15.475], [5.701, 1.106, 19.93], [8.824, 3.932, 14.965], [3.613, 3.225, 18.137], [3.719, 0.227, 15.353], [2.517, 4.428, 13.987], [3.881, 3.587, 15.965], [2.074, 9.752, 16.533], [4.696, 2.175, 14.707], [4.606, 7.01, 17.019], [9.971, 10.156, 16.614], [8.991, 6.24, 19.851], [0.484, 8.884, 18.341], [1.806, 2.858, 13.353], [3.249, 7.203, 15.848]]}, "structure_after_r2SCAN": {"cell_angstrom": [10.5, 10.5, 29.0], "elements": "Si O O Si Si O O O O Si O O O Si O Si O Si O O O O Si O Si Si Si Si O O Si O O O Si Si Si Si O O O O Si O O O Si O O O O O O O O Si O O O O O O O O O Si O Si O Si O Si O O O Hf O O Hf O Hf Hf Hf O O Hf Hf O Hf O O O Hf O Hf O O O O O Hf Hf O O Hf O Hf O O O O O O Hf Hf O O Hf O O O O O Hf O Hf O O O Hf O Hf O O O Hf Hf O O Hf O O O O O O O O Sc Sc O Sc O Sc O Sc O Sc O O Nb O O O Nb O", "tags": "0111101011101010110111000111001100110100100001010011111111011110001000012122112121212112222112111121222122111121111221221211222222122112121121211111111111111111111111", "positions_angstrom": [[6.169, 8.598, 8.425], [0.669, 9.7, 11.87], [9.712, 3.178, 9.686], [9.804, 9.897, 10.961], [9.47, 5.995, 13.005], [3.147, 6.063, 6.665], [0.792, 5.157, 10.554], [7.966, 6.501, 5.922], [5.438, 8.072, 9.757], [8.655, 9.937, 13.686], [10.56, 5.562, 14.142], [3.481, 0.656, 8.085], [2.215, 1.618, 14.785], [1.668, 5.991, 7.356], [6.151, 9.015, 12.041], [1.436, 3.488, 6.056], [10.062, 7.313, 12.306], [5.818, 2.708, 13.446], [7.749, 8.847, 8.616], [3.288, 2.419, 11.971], [4.904, 1.234, 10.087], [1.925, 7.565, 11.122], [9.06, 3.06, 6.402], [9.16, 4.525, 7.046], [2.323, 1.757, 8.273], [10.325, 3.948, 10.987], [4.817, 4.978, 11.57], [2.037, 6.158, 10.38], [2.502, 4.258, 5.043], [5.231, 5.897, 5.265], [8.703, 7.794, 9.365], [5.216, 4.141, 12.939], [0.892, 1.212, 8.794], [1.892, 6.64, 8.835], [6.269, 7.697, 11.099], [0.816, 9.013, 16.615], [6.396, 6.218, 6.409], [1.002, 8.14, 12.291], [6.425, 4.864, 7.346], [9.197, 1.808, 7.435], [3.316, 5.436, 11.098], [5.918, 7.503, 7.265], [6.14, 3.351, 6.77], [2.119, 2.193, 6.72], [5.834, 2.175, 7.839], [2.913, 2.822, 9.358], [3.899, 4.96, 5.693], [1.76, 7.82, 13.668], [10.445, 3.09, 5.462], [4.702, 3.563, 6.02], [7.59, 0.67, 18.037], [5.59, 0.072, 16.351], [9.244, 4.717, 11.985], [0.675, 2.876, 11.839], [5.662, 6.34, 11.724], [4.037, 2.545, 10.526], [5.096, 3.801, 10.478], [9.333, 0.649, 10.034], [7.493, 2.953, 5.887], [0.195, 3.109, 14.337], [7.777, 7.253, 10.612], [9.934, 8.636, 9.939], [8.839, 8.616, 14.6], [9.209, 6.753, 8.253], [0.376, 6.528, 6.435], [5.028, 0.92, 8.504], [8.633, 9.746, 12.071], [9.854, 1.72, 8.918], [5.696, 10.062, 8.004], [9.309, 6.097, 6.805], [1.32, 4.409, 7.416], [5.87, 10.327, 12.978], [7.54, 10.106, 22.078], [4.394, 8.585, 18.046], [2.286, 2.37, 23.843], [5.79, 3.742, 22.368], [0.858, 5.979, 18.743], [3.953, 5.878, 18.464], [4.042, 6.325, 23.471], [8.153, 8.338, 17.824], [2.29, 3.74, 22.37], [5.749, 10.166, 18.353], [9.289, 8.992, 22.371], [5.606, 3.576, 20.148], [5.792, 5.18, 23.894], [7.636, 2.132, 19.742], [0.436, 7.544, 19.862], [7.538, 7.58, 21.886], [0.542, 6.327, 23.471], [0.537, 7.579, 21.886], [9.29, 7.622, 23.844], [6.5, 6.266, 18.514], [5.74, 4.389, 18.258], [5.792, 10.43, 23.893], [0.598, 2.245, 19.851], [5.921, 1.407, 12.448], [9.392, 3.506, 20.284], [5.138, 5.147, 16.35], [2.287, 7.62, 23.846], [8.17, 6.024, 14.016], [2.289, 8.991, 22.372], [7.542, 6.327, 23.47], [4.035, 7.579, 21.887], [2.069, 0.931, 19.722], [0.54, 1.078, 23.468], [0.54, 10.105, 22.08], [8.224, 7.18, 15.764], [4.009, 0.594, 18.368], [2.148, 8.572, 20.267], [2.27, 4.774, 16.4], [0.536, 2.328, 21.884], [7.13, 10.447, 14.066], [9.466, 1.024, 19.661], [9.47, 4.746, 18.477], [7.506, 7.486, 19.665], [9.29, 10.43, 23.894], [4.033, 2.328, 21.885], [1.755, 6.264, 14.949], [0.542, 4.856, 22.081], [2.29, 10.429, 23.895], [0.49, 7.551, 16.074], [5.787, 2.372, 23.839], [2.304, 3.547, 20.219], [2.35, 4.713, 18.376], [2.293, 5.179, 23.896], [4.04, 1.078, 23.469], [9.287, 2.372, 23.84], [4.04, 4.855, 22.08], [5.788, 7.621, 23.842], [9.29, 3.742, 22.368], [6.204, 8.947, 20.027], [7.541, 1.078, 23.467], [4.039, 10.104, 22.081], [7.699, 3.716, 18.532], [0.52, 3.393, 18.183], [5.789, 8.992, 22.37], [3.98, 2.068, 19.762], [7.535, 2.331, 21.884], [8.917, 2.382, 16.15], [9.19, 9.971, 18.37], [9.291, 5.18, 23.894], [9.286, 8.826, 20.16], [7.541, 4.857, 22.078], [6.318, 7.511, 15.984], [4.47, 10.042, 13.698], [8.931, 5.398, 16.615], [7.229, 2.968, 14.218], [5.906, 2.859, 16.942], [6.962, 1.608, 15.923], [2.662, 9.664, 18.693], [9.758, 0.524, 14.025], [10.578, 1.476, 15.449], [5.866, 1.125, 19.869], [8.944, 3.963, 14.918], [3.785, 3.243, 18.069], [3.849, 0.252, 15.329], [2.629, 4.462, 13.918], [4.042, 3.611, 15.92], [2.242, 9.753, 16.502], [4.83, 2.178, 14.666], [4.762, 7.028, 16.956], [10.156, 10.198, 16.577], [9.148, 6.258, 19.774], [0.642, 8.885, 18.286], [1.905, 2.878, 13.328], [3.399, 7.231, 15.784]]}, "run_times": ["melt and quench of 2 cells with the learned potential PET-MAD, 64 runs (166 atoms): 2,977 to 4,756 s each on 4 vCPUs (AMD EPYC, Intel Xeon).", "r²SCAN relaxation, 128 runs (166 atoms): 106 to 1,069 s each on 16 vCPUs (AMD EPYC, Intel Xeon).", "HSE06 single point, 4 runs (166 atoms): 467 to 502 s each on 16 vCPUs (AMD EPYC)."]}